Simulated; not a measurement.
{"formula": "Rh5CuIn6", "space_group": "P2/m", "property": "electric field gradients and quadrupole couplings", "method": {"name": "r²SCAN", "program": "dft", "known_error": "In our tests on 74 crystals, 83 quadrupole couplings of various elements lay typically 10% from the measured ones, and within 25% four times in five, though small ones can be far off."}, "notes": ["The gradients are for atoms at rest. Vzz is the tensor's principal value of largest size. A coupling is the size of eQVzz/h, for the isotope's tabulated quadrupole moment Q (Stone, IAEA, INDC(NDS)-0833, 2021). A site's number counts its element's sites in the structure's order.", "Spin–orbit coupling is left out, which can move the gradients at and beside In. In our tests it moved some heavy elements' by next to nothing, and Bi's in Bi₂Se₃ by over half."], "caution": "Some of these results are doubtful; see the notes after them.", "structure": {"cell": {"a": 4.619, "b": 6.203, "c": 7.103, "beta": 103.34}, "sites": [["Rh", "1a", 0, 0, 0], ["Rh", "2m", 0.3241, 0, 0.6702], ["Rh", "2n", 0.3122, 0.5, 0.6729], ["Cu", "1b", 0, 0.5, 0], ["In", "2j", 0.5, 0.2494, 0], ["In", "4o", 0.1808, 0.2494, 0.3365]], "relaxed_in": "r²SCAN", "starting_structure": "a calculated one from the Alexandria database"}, "values": {"sites": {"Rh1": {"Vzz_1e21_V_per_m2": -2.49, "asymmetry": 0.91}, "Rh2": {"Vzz_1e21_V_per_m2": 1.1, "asymmetry": 0.77}, "Rh3": {"Vzz_1e21_V_per_m2": -1.57, "asymmetry": 0.65}, "Cu": {"Vzz_1e21_V_per_m2": 2.95, "asymmetry": 0.62, "Vzz_axis": "at 51° to its shortest bond (to In)", "isotope": "63Cu", "quadrupole_coupling_size_MHz": 15.7, "highest_NQR_line_MHz": 8.34}, "In1": {"Vzz_1e21_V_per_m2": -6.37, "asymmetry": 0.51, "isotope": "115In", "quadrupole_coupling_size_MHz": 119, "highest_NQR_line_MHz": 19.4}, "In2": {"Vzz_1e21_V_per_m2": 4.22, "asymmetry": 0.74, "isotope": "115In", "quadrupole_coupling_size_MHz": 78.8, "highest_NQR_line_MHz": 12.5}}}, "ground_state": {"method": "r²SCAN", "program": "dft", "energy_above_hull_meV_per_atom": 58, "magnetic_order": "none"}, "notes_on_the_results": {"notes": ["By Löwdin's projections, Cu's d orbitals hold 9.77 electrons, and dxy + dx²−y² − (dxz + dyz)/2 − dz² is 0.00, with z along the axis of Vzz. These counts move charge from anions to cations, so they compare only between sites with like neighbours, and to about 0.03 electron. A positive imbalance makes Vzz more positive, but uneven p orbitals, which aren't counted, often outweigh it.", "At Rh1, Rh2, Rh3, In1 and In2, a coarser mesh of k-points may change the gradient by up to a quarter, or by 0.04 × 10²¹ V/m² where it is small.", "Where the asymmetry is near 1, Vzz's sign and axis say little."]}, "run_times": {"this_property": ["r²SCAN single point with electric field gradients, 2 runs (12 atoms): 26 s (440 k-points) and 50 s (924 k-points) on 16 vCPUs (Intel Xeon).", "r²SCAN single point (12 atoms, 440 k-points): 36 s on 16 vCPUs (Intel Xeon).", "Together these used 30 vCPU-minutes."]}}